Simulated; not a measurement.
{"formula": "Sr2Cu2In", "space_group": "C2/c", "property": "electric field gradients and quadrupole couplings", "method": {"name": "r²SCAN", "program": "dft", "known_error": "In our tests on 74 crystals, 83 quadrupole couplings of various elements lay typically 10% from the measured ones, and within 25% four times in five, though small ones can be far off."}, "notes": ["The gradients are for atoms at rest. Vzz is the tensor's principal value of largest size. A coupling is the size of eQVzz/h, for the isotope's tabulated quadrupole moment Q (Stone, IAEA, INDC(NDS)-0833, 2021).", "Spin–orbit coupling is left out, which can move the gradients at and beside In. In our tests it moved some heavy elements' by next to nothing, and Bi's in Bi₂Se₃ by over half."], "caution": "Some of these results are doubtful; see the notes after them.", "values": {"sites": {"Sr": {"Vzz_1e21_V_per_m2": 3.95, "asymmetry": 0.7, "isotope": "87Sr", "quadrupole_coupling_size_MHz": 29.1, "highest_NQR_line_MHz": 4.66}, "Cu": {"Vzz_1e21_V_per_m2": 5.91, "asymmetry": 0.19, "Vzz_axis": "at 89° to its shortest bond (to Cu)", "isotope": "63Cu", "quadrupole_coupling_size_MHz": 31.4, "highest_NQR_line_MHz": 15.8}, "In": {"Vzz_1e21_V_per_m2": -1.82, "asymmetry": 0.94, "isotope": "115In", "quadrupole_coupling_size_MHz": 33.9, "highest_NQR_line_MHz": 5.23}}}, "structure": {"cell": {"a": 10.382, "b": 6.008, "c": 8.396, "beta": 103.75}, "sites": [["Sr", "8f", 0.1477, 0.145, 0.1469], ["Cu", "8f", 0.1443, 0.3542, 0.4986], ["In", "4e", 0, 0.6318, 0.25]], "relaxed_in": "r²SCAN", "starting_structure": "a calculated one from the Alexandria database"}, "ground_state": {"method": "r²SCAN", "program": "dft", "energy_above_hull_meV_per_atom": 54, "magnetic_order": "none"}, "notes_on_the_results": {"notes": ["By Löwdin's projections, Cu's d orbitals hold 9.77 electrons, and dxy + dx²−y² − (dxz + dyz)/2 − dz² is −0.01, with z along the axis of Vzz. These counts move charge from anions to cations, so they compare only between sites with like neighbours, and to about 0.03 electron. A positive imbalance makes Vzz more positive, but uneven p orbitals, which aren't counted, often outweigh it.", "At Sr and In, a coarser mesh of k-points may change the gradient by up to a quarter, or by 0.04 × 10²¹ V/m² where it is small.", "Where the asymmetry is near 1, Vzz's sign and axis say little."]}, "run_times": {"this_property": ["r²SCAN single point with electric field gradients, 2 runs (10 atoms): 33 s (756 k-points) and 62 s (1,568 k-points) on 16 vCPUs (Intel Xeon).", "r²SCAN single point (10 atoms, 384 k-points): 29 s on 16 vCPUs (Intel Xeon).", "Together these used 33 vCPU-minutes."]}}